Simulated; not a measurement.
{"formula": "ZnAs", "space_group": "Pbca", "property": "relaxed structure and ground state", "method": {"name": "r²SCANh", "program": "dft", "in_general": "The crystal is relaxed with density functional theory in a plane-wave PAW code, using r²SCANh, a hybrid of r²SCAN with a tenth of exact exchange, with spin. DFT starts from a learned potential's guess (PET-MAD or PET-OMat) where that lies near the starting structure, and from the starting structure too where the guess goes far. A few collinear magnetic orders are tried wherever a moment survives, and the relaxation keeps the starting symmetry unless such an order lowers it. All this is at 0 K, for perfectly ordered crystals, without zero-point energy, spin–orbit coupling, a Hubbard U or long-range dispersion forces. Here r²SCAN relaxes each crystal first and searches its magnetic orders. r²SCANh then relaxes it again on a coarser k-mesh, and its energy is corrected to the usual mesh by the change that r²SCAN shows between the two. That leaves an error of about 2 meV per atom in an insulator, and up to 20 in a metal. Where both functionals give a crystal no moments and a gap of over 0.15 eV, and r²SCAN shows that the coarser mesh displaces its structure, that is corrected in the same way."}, "structure": {"cell": {"a": 5.66, "b": 7.246, "c": 7.56}, "sites": [["Zn", "8c", 0.0359, 0.1159, 0.1338], ["As", "8c", 0.137, 0.5733, 0.8995]], "relaxed_in": "r²SCANh", "starting_structure": "a measured one from the Crystallography Open Database", "before_relaxation": {"space_group": "Pbca", "cell": {"a": 5.673, "b": 7.275, "c": 7.557}, "sites": [["Zn", "8c", 0.0414, 0.1202, 0.1355], ["As", "8c", 0.1382, 0.5727, 0.8992]]}}, "values": {"volume_Å3_per_atom": 19.38, "density_g_per_cm3": 6.01, "formation_energy_eV_per_atom": -0.222, "band_gap_eV": 1.05, "least_direct_gap_eV": 1.5, "magnetic_order": "none"}, "measured": ["Measured at 300 K: a = 5.673 Å, b = 7.275 Å and c = 7.557 Å (Fischer et al., Inorganic Chemistry, 2014; COD 4340532). The relaxed volume is 0.6% smaller. In the measured cell, the relaxed fractional coordinates put every atom within 0.05 Å of its measured place."], "notes_on_the_results": {"notes": ["Relaxed ZnAs: space group Pbca, 16 atoms in the primitive cell, 19.38 Å³ per atom, 6.01 g/cm³", "Neighbours: Zn has 4 As at 2.47 to 2.65 Å and 1 Zn at 2.66 Å [ZnAs₄, with angles of 89 to 132°]. As has 1 As at 2.42 Å and 4 Zn at 2.47 to 2.65 Å.", "Formation energy: −0.222 eV per atom, from hcp Zn (space group P6_3/mmc) and grey As (space group R-3m).", "Magnetism: no moments.", "r²SCAN had relaxed the crystal to 19.43 Å³ per atom.", "Band gap (r²SCANh): 1.05 eV, indirect, from a point near k = (0.45, 0, 0) to a point near k = (0.28, 0.24, 0.12). At their nearest, the two edges' k-points lie 0.30 Å⁻¹ apart. The least direct gap is 1.50 eV, at a point near k = (0.47, 0, 0). On this structure r²SCAN's gap is 0.62 eV, and its least direct gap is 1.03 eV. Here k is in the reciprocal axes of the conventional cell."]}, "run_times": {"this_calculation": ["r²SCAN single point, 5 runs (16 atoms): from 6 s (36 k-points) to 19 s (128 k-points) on 4 vCPUs (AMD EPYC), summing to 73 s.", "r²SCAN relaxation (16 atoms, 72 k-points, 5 steps): 10 s on 16 vCPUs (AMD EPYC).", "r²SCANh relaxation (16 atoms, 36 k-points, 4 steps): 46 s on 16 vCPUs (AMD EPYC).", "r²SCAN single point with band energies, 3 runs (16 atoms, 72 k-points): from 10 s (bands at 45 k-points) to 12 s (bands at 44 k-points) on 16 vCPUs, summing to 33 s.", "r²SCAN single point with band energies, 2 runs (16 atoms, 72 k-points, bands at 15 k-points): 12 to 13 s each on 4 vCPUs (AMD EPYC).", "r²SCANh single point (16 atoms, 54 k-points): 19 s on 16 vCPUs (AMD EPYC).", "r²SCANh single point with band energies (16 atoms, 54 k-points, bands at 7 k-points): 82 s on 16 vCPUs (AMD EPYC).", "Together these used 57 vCPU-minutes."]}}